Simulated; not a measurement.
{"formula": "Ba3Cu2O4F2", "space_group": "I4/mmm", "property": "magnetic ground state among collinear orders", "method": {"name": "r²SCAN+U (U = 3 eV on Cu)", "program": "dft", "known_error": "It can choose the wrong order, or give one to a crystal that really has none, and on three antiferromagnets of divalent Cu in our tests, r²SCAN with a U made the strongest coupling 1.3 to 1.9 times the measured one. Its competing phases and elements may have used one too. Put on one zero, their energies agreed within 0.13 meV per atom in nine of ten, but about one magnetic run in fifty ended in another state."}, "notes": ["The moments are spins alone, and a site's is that within a sphere whose radius is about 0.4 of its atom's shortest bond.", "In our tests on ten oxides and oxychlorides of divalent Cu, the gap in r²SCAN with a U missed measured ones by 0.4 eV on average, and was from 1.0 too narrow to 0.4 too wide."], "caution": "Some of these results are doubtful; see the notes after them.", "values": {"magnetic_order": "antiferromagnetic", "kind_of_order_is_decided_in_this_method": true, "net_moment_μB_per_formula_unit": 0.0, "site_moments_μB": {"Cu": [0.55, -0.55]}, "list_of_orders": [{"order": "the ground state's order (spins opposed in all of the Cu–Cu pairs at 3.83 Å, all at 3.95 Å and half at 7.75 Å)", "energy_meV_per_magnetic_atom": -150}, {"order": "spins opposed in none of the Cu–Cu pairs at 3.83 Å, all at 3.95 Å and half at 7.75 Å", "energy_meV_per_magnetic_atom": -149}, {"order": "spins opposed in all of the Cu–Cu pairs at 3.83 Å, half at 3.95 Å and half at 7.75 Å", "energy_meV_per_magnetic_atom": -48}, {"order": "spins opposed in none of the Cu–Cu pairs at 3.83 Å, half at 3.95 Å and half at 7.75 Å", "energy_meV_per_magnetic_atom": -47}, {"order": "parallel spins (0.1 μB on Cu)", "energy_meV_per_magnetic_atom": 0}]}, "structure": {"cell": {"a": 3.957, "c": 22.039}, "sites": [["Ba", "2a", 0, 0, 0], ["Ba", "4e", 0, 0, 0.1704], ["Cu", "4e", 0, 0, 0.4129], ["O", "8g", 0, 0.5, 0.0873], ["F", "4e", 0, 0, 0.2948]], "relaxed_in": "r²SCAN+U (U = 3 eV on Cu)", "starting_structure": "a calculated one from the Alexandria database"}, "ground_state": {"method": "r²SCAN+U", "program": "dft", "energy_above_hull_meV_per_atom": 20}, "notes_on_the_results": {"notes": ["By their coarse meshes of k-points, the list's energies can be several meV off.", "Spins are opposed in all of the Cu–Cu pairs at 3.84 Å and in all at 3.96 Å. The pairs that O bridges at over 140° are Cu–O–Cu at 3.96 Å (180°), all opposed.", "This is the lowest state found from nine collinear starts. The list's distances and energies, per Cu, are from rougher runs with fewer k-points, on the structure relaxed from parallel spins. With the two compared states relaxed and with the full k-points, this state lies 150 meV per Cu below parallel spins. The list leaves out further states, from −8.4 up. In the list, the state at 0 is a metal.", "The electrons with a U may settle in several states, and this is the lowest that a search found in this cell."]}}